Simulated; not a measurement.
{"formula": "CdSbAt", "space_group": "P2_1/m", "property": "Mössbauer parameters", "of": {"nucleus": "121Sb"}, "method": {"name": "r²SCAN+rVV10", "program": "dft", "known_error": "In our tests its isomer shifts missed 16 measured ones by 0.5 mm/s on average, and its quadrupole couplings missed 83 measured ones of various elements, three of them Sb's, by 10% in the median."}, "notes": ["The parameters are for atoms at rest. Velocities are for the γ ray of 37.13 keV. The coupling is eQVzz, for the ground level's tabulated quadrupole moment Q of −543 mb (Stone, IAEA, INDC(NDS)-0833, 2021).", "The isomer shift is against InSb, from the density at the nucleus by a straight line that is fitted to the measured shifts of 16 sites. In our tests that line put InSb itself at +0.47 mm/s, and not at zero. How well it ranks similar crystals hasn't been tested.", "Spin–orbit coupling is left out, which can move the gradients at and beside Sb and At. In our tests it moved some heavy elements' by next to nothing, and Bi's in Bi₂Se₃ by over half.", "The remaining notes are on the crystal's structure and ground state.", "Nearly all the compounds of At from which the hull is built are copies of like elements' compounds, so a missing competing phase is likelier than usual.", "Spin–orbit coupling, left out unless a result names it, is strong in At. In our r²SCAN tests it raised four astatides' formation energies by 0.2 eV per At atom, lowered KAtF₄'s by as much, and narrowed the astatides' gaps by up to 0.9 eV.", "The ground state's two gaps alone don't show whether spin–orbit coupling has inverted the bands.", "With spin–orbit coupling a gap in r²SCAN+rVV10 is usually too narrow, unless the bands are inverted, so it needn't be nearer the real one than the gap without."], "caution": "The crystal's structure or ground state is in some doubt; see the notes after the results.", "structure": {"cell": {"a": 4.885, "b": 4.328, "c": 11.493, "beta": 105.67}, "sites": [["Cd", "2e", 0.1828, 0.25, 0.2084], ["Sb", "2e", 0.592, 0.25, 0.0823], ["At", "2e", 0.8421, 0.25, 0.6247]], "relaxed_in": "r²SCAN+rVV10", "starting_structure": "a guess, made by putting other elements into another crystal's structure, with its cell estimated from like compounds, by learned potentials and a fit to DFT's volumes"}, "values": {"sites": {"Sb": {"isomer_shift_mm_per_s": -0.62, "quadrupole_coupling_mm_per_s": 13.61, "Vzz_1e21_V_per_m2": -31.0, "asymmetry": 0.49, "Vzz_axis": "at 22° to its shortest bond (to Cd)"}}}, "ground_state": {"method": "r²SCAN+rVV10", "program": "dft", "energy_above_hull_meV_per_atom": 38, "magnetic_order": "none"}, "notes_on_the_results": {"notes": ["By Löwdin's projections, Sb's valence shell holds 1.76 s and 3.65 p electrons, of which the p orbital along the axis of Vzz holds 1.56 electrons, and the two across it 1.05 each on average. These counts move charge from anions to cations, so they compare only between sites with like neighbours, and to about 0.03 electron. In our tests such counts followed large changes of a gradient, but not always those of about 10%. In a few test crystals an s electron was worth about −19 mm/s of shift, and a p electron +1.", "The remaining notes are on the crystal's structure and ground state.", "In r²SCAN+rVV10, a gap as narrow as this crystal's is often half the real one, or less."]}, "run_times": {"this_property": ["r²SCAN+rVV10 single point with electric field gradients (6 atoms, 168 k-points): 22 s on 4 vCPUs (AMD EPYC).", "r²SCAN+rVV10 single point (6 atoms, 168 k-points): 39 s on 4 vCPUs (AMD EPYC).", "Together these used 4.1 vCPU-minutes."]}}